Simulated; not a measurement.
{"formula": "Zn3P2S8", "space_group": "P-4n2", "property": "the band gap in LAK, TASK, mTASK or HLE17, semilocal stand-ins for a hybrid", "method": {"name": "a meta-GGA made for gaps, starting from the crystal as relaxed in r²SCAN", "program": "VASP 6.6.1", "settings": {"functional": "TASK"}, "run_in": "TASK", "in_general": "Each meta-GGA is self-consistent on the ground state's structure and magnetic order, without spin–orbit coupling. Against measured gaps, our mean signed errors for s–p semiconductors and for insulators over 4.5 eV were: TASK +0.1 and −0.5 eV, mTASK +0.4 and +0.5, LAK −0.2 and −2.4, HLE17 −0.3 and −1.7, and r²SCAN −0.6 and −2.5. All were low for oxides with empty d shells, and TASK averaged −0.7 in oxides and fluorides. VASP gives the levels, and our own scripts find the band edges. Any check in GPAW calls Libxc through a wrapper of our own for LAK and HLE17, and makes some of its PAW files afresh."}, "structure": {"cell": {"a": 7.833, "c": 9.096}, "sites": [["Zn", "2a", 0, 0, 0], ["Zn", "4h", 0, 0.5, 0.0154], ["P", "4f", 0.2423, 0.2577, 0.25], ["S", "8i", 0.0235, 0.7485, 0.8622], ["S", "8i", 0.0312, 0.237, 0.3749]], "relaxed_in": "r²SCAN", "starting_structure": "a measured one from the Crystallography Open Database"}, "values": {"band_gap_in_TASK_in_eV": 3.34, "excess_of_the_least_direct_gap_over_the_band_gap_in_TASK_in_eV": 0}, "notes_on_the_results": {"notes": ["Band gap in TASK, by VASP, on the structure that r²SCAN gave: 3.34 eV, direct, at Γ.", "Band gap in r²SCAN itself, by our DFT code in the ground state: 2.72 eV, direct, at Γ."]}, "run_times": {"this_calculation": ["VASP, TASK ground state and band-edge search (26 atoms, 3×3×3 k-mesh): 10 min on 16 vCPUs (AMD EPYC)."]}}